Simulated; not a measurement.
{"formula": "NaBiSn2S4", "space_group": "Fmm2", "property": "relaxed structure and formation energy", "method": {"name": "r²SCAN", "program": "dft", "known_error": "On compounds other than oxides and halides in our tests, it missed measured formation enthalpies by 0.06 eV per atom and volumes by 1.6% on average. Its competing phases and elements may have used any of our builds. Put on one zero, their energies agreed within 0.13 meV per atom in nine of ten, but about one magnetic run in fifty ended in another state."}, "notes": ["A learned potential took the relaxation's first steps, and DFT finished it. No distortion of lower symmetry was looked for, except any that an order of spins or orbitals brings, so the crystal may be unstable against one.", "The values with spin–orbit coupling rest on a further run, with no atom moved. All the others leave it out. In our tests on four compounds of Pb, formation energies lay 0.12 eV per atom below measured enthalpies on average without the coupling, and 0.03 below with it.", "The hull is built from a list of measured and predicted phases of these elements, in the same method. Most of those were relaxed by a learned potential and then loosely by DFT, which in a few left the potential's cell as it was.", "Without spin–orbit coupling, which lowers free atoms of Tl, Pb, Bi and Po, the cohesive energy is too high.", "A label such as S1 counts that element's sites, in the structure's order.", "Our list of phases has no other structure of this formula, so none was compared."], "caution": "Some of these results are doubtful; see the notes after them.", "structure": {"cell": {"a": 8.14, "b": 11.645, "c": 8.323}, "sites": [["Na", "4a", 0, 0, 0], ["Bi", "4a", 0, 0, 0.4775], ["Sn", "8b", 0.25, 0.25, 0.2456], ["S", "8c", 0, 0.2419, 0.5262], ["S", "8d", 0.2382, 0, 0.2627]], "relaxed_in": "r²SCAN", "before_relaxation": {"source": "a calculated one from the Alexandria database", "space_group": "Fmm2", "cell": {"a": 8.194, "b": 11.731, "c": 8.277}, "sites": [["Na", "4a", 0, 0, 0], ["Bi", "4a", 0, 0, 0.4796], ["Sn", "8b", 0.25, 0.25, 0.2485], ["S", "8c", 0, 0.2412, 0.5162], ["S", "8d", 0.2403, 0, 0.2611]]}}, "values": {"formation_energy_eV_per_atom": -0.627, "energy_above_hull_meV_per_atom": 56, "cohesive_energy_eV_per_atom": 3.34, "band_gap_eV": 0.0, "states_at_fermi_level_per_eV_per_atom": 0.017, "unenhanced_sommerfeld_coefficient_mJ_per_K2_per_mol_of_atoms": 0.04, "density_g_per_cm3": 5.03, "volume_Å3_per_atom": 24.66, "magnetic_order": "none", "formation_energy_with_spin_orbit_eV_per_atom": -0.584, "band_gap_with_spin_orbit_eV": 0.0, "states_at_fermi_level_with_spin_orbit_per_eV_per_atom": 0.06, "dimensions_of_bonding": 3, "is_polar": true, "nearest_neighbours_Å": {"Bi–S": 2.64, "Sn–S": 2.74, "Na–S": 2.91}, "neighbours": {"Na": "6 S (2 at 2.91, 2 at 2.92 and 2 at 3.01 Å) [NaS₆ octahedron, angles 83 to 94°]", "Bi": "6 S (2 at 2.64, 2 at 2.85 and 2 at 3.19 Å)", "Sn": "6 S (2 at 2.74, 2 at 2.92 and 2 at 3.10 Å) [SnS₆ octahedron, uneven bonds, angles 82 to 96°]", "S1": "4 Sn (2 at 2.74 and 2 at 3.10 Å), 1 Bi at 2.85 Å and 1 Na at 3.01 Å", "S2": "2 Bi at 2.64 and 3.19 Å, 2 Na at 2.91 and 2.92 Å and 2 Sn at 2.92 Å"}, "shortest_distances_of_other_pairs_Å": {"Na–Bi": 3.97}, "lowest_mixture_of_other_formulas": [{"formula": "SnS", "space_group": "Pnma", "share_of_atoms": 0.5, "formation_energy_eV_per_atom": -0.488, "structure_is_from": "the Materials Project"}, {"formula": "NaBiS2", "space_group": "R-3m", "share_of_atoms": 0.5, "formation_energy_eV_per_atom": -0.878, "structure_is_from": "the Materials Project"}], "energy_above_that_mixture_meV_per_atom": 56}, "notes_on_the_results": {"notes": ["The states at the Fermi level are averaged over about 0.1 eV. The mesh of k-points doesn't resolve so few, so they and the Sommerfeld coefficient are only rough.", "Through its 6 S, Na shares edges with 4 Bi and 8 Sn, and corners with 4 Na (Na–S–Na 174°) and 2 Bi. Through its 6 S, Bi shares edges with 4 Na and 8 Sn, and corners with 2 Na and 4 Bi (Bi–S–Bi 175°). Through its 6 S, Sn shares edges with 4 Na, 4 Bi and 4 Sn, and corners with 6 Sn (Sn–S–Sn 172 to 173°).", "The formation energy is relative to bcc Na, rhombohedral Bi, grey Sn and orthorhombic S₈.", "No moments survive from a start with parallel spins.", "It has no gap, as the valence and conduction bands overlap, by at least 0.05 eV.", "With spin–orbit coupling it has no gap, as the valence and conduction bands touch. Without it there is none, as they overlap by at least 0.05 eV.", "Its bands, in r²SCAN, touch or overlap only slightly, and that functional can close a real gap."]}, "run_times": {"relaxation_and_ground_state": ["The learned potential PET-MAD, first guess at the structure, which DFT may not use (8 atoms): 15 s on 4 vCPUs (Intel Xeon).", "r²SCAN single point, 4 runs (8 atoms): from 7 s (75 k-points, light settings) to 24 s (200 k-points) on 4 vCPUs (Intel Xeon), summing to 59 s.", "r²SCAN relaxation (8 atoms, 200 k-points, 10 steps): 21 s on 16 vCPUs (Intel Xeon).", "r²SCAN single point with band energies, 3 runs (8 atoms, 128 k-points): from 12 s (bands at 15 k-points) to 33 s (bands at 111 k-points) on 4 vCPUs (Intel Xeon), summing to 64 s.", "r²SCAN single point with band energies (8 atoms, 128 k-points, bands at 602 k-points): 28 s on 16 vCPUs (Intel Xeon).", "r²SCAN single point with density of states (8 atoms, 5×5×5 k-mesh, 10×10×10 k-mesh for the density of states): 16 s on 16 vCPUs (Intel Xeon).", "r²SCAN+SOC single point with density of states (8 atoms, 5×5×5 k-mesh, 10×10×10 k-mesh for the density of states): 65 s on 16 vCPUs (Intel Xeon).", "r²SCAN+SOC single point with band energies (8 atoms, 5×5×5 k-mesh, bands at 12 k-points): 12 s on 16 vCPUs (Intel Xeon).", "Together these used 47 vCPU-minutes."]}}